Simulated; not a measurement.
{"formula": "La2Cu3Ga", "space_group": "Imm2", "property": "relaxed structure and formation energy", "method": {"name": "r²SCAN", "program": "dft", "known_error": "On alloys and other crystals with few anions or none in our tests, it missed measured formation enthalpies by 0.05 eV per atom and volumes by 1.5% on average. Its competing phases and elements may have used any of our builds. Put on one zero, their energies agreed within 0.13 meV per atom in nine of ten, but about one magnetic run in fifty ended in another state."}, "notes": ["A learned potential took the relaxation's first steps, and DFT finished it. No distortion of lower symmetry was looked for, except any that an order of spins or orbitals brings, so the crystal may be unstable against one.", "The hull is built from a list of measured and predicted phases of these elements, in the same method. Most of those were relaxed by a learned potential and then loosely by DFT, which in a few left the potential's cell as it was.", "In our tests the cohesive energies of 22 transition metals missed by 0.4 eV per atom on average, and a compound carries its elements' errors in proportion.", "The states at the Fermi level are averaged over about 0.1 eV.", "A label such as La1 counts that element's sites, in the structure's order.", "The formation energy is relative to double hcp La, fcc Cu and α-Ga."], "structure": {"cell": {"a": 4.012, "b": 4.235, "c": 15.305}, "sites": [["La", "2a", 0, 0, 0], ["La", "2b", 0, 0.5, 0.2558], ["Cu", "2a", 0, 0, 0.4228], ["Cu", "2a", 0, 0, 0.5862], ["Cu", "2b", 0, 0.5, 0.8327], ["Ga", "2b", 0, 0.5, 0.6649]], "relaxed_in": "r²SCAN", "before_relaxation": {"source": "a calculated one from the Alexandria database", "space_group": "Imm2", "cell": {"a": 4.027, "b": 4.217, "c": 15.509}, "sites": [["La", "2a", 0, 0, 0], ["La", "2b", 0, 0.5, 0.2562], ["Cu", "2a", 0, 0, 0.4234], ["Cu", "2a", 0, 0, 0.5851], ["Cu", "2b", 0, 0.5, 0.8319], ["Ga", "2b", 0, 0.5, 0.6658]]}}, "values": {"formation_energy_eV_per_atom": -0.311, "energy_above_hull_meV_per_atom": 40, "cohesive_energy_eV_per_atom": 4.04, "band_gap_eV": 0.0, "states_at_fermi_level_per_eV_per_atom": 0.76, "unenhanced_sommerfeld_coefficient_mJ_per_K2_per_mol_of_atoms": 1.79, "density_g_per_cm3": 6.87, "volume_Å3_per_atom": 21.67, "magnetic_order": "none", "dimensions_of_bonding": 3, "is_polar": true, "nearest_neighbours_Å": {"Cu–Cu": 2.43, "Cu–Ga": 2.44, "La–Cu": 3.15}, "neighbours": {"La1": "10 Cu (4 at 3.15, 4 at 3.20 and 2 at 3.32 Å), 2 Ga at 3.22 Å and 2 La at 4.01 Å", "La2": "8 Cu (4 at 3.15, 2 at 3.28 and 2 at 3.32 Å), 4 Ga at 3.23 Å and 2 La at 4.01 Å", "Cu1": "3 Cu (2 at 2.43 and 1 at 2.50 Å) and 6 La (4 at 3.15 and 2 at 3.32 Å)", "Cu2": "2 Ga at 2.44 Å, 1 Cu at 2.50 Å and 6 La (4 at 3.20 and 2 at 3.28 Å)", "Cu3": "2 Cu at 2.43 Å, 1 Ga at 2.57 Å and 6 La (4 at 3.15 and 2 at 3.32 Å)", "Ga": "3 Cu (2 at 2.44 and 1 at 2.57 Å) and 6 La (2 at 3.22 and 4 at 3.23 Å)"}, "lowest_mixture_of_other_formulas": [{"formula": "LaCu2", "space_group": "P6/mmm", "share_of_atoms": 0.75, "formation_energy_eV_per_atom": -0.195, "structure_is_from": "the Materials Project"}, {"formula": "LaGa2", "space_group": "P6/mmm", "share_of_atoms": 0.25, "formation_energy_eV_per_atom": -0.819, "structure_is_from": "the Materials Project"}], "energy_above_that_mixture_meV_per_atom": 40}, "notes_on_the_results": {"notes": ["Another structure of this formula, one from Alexandria in space group Fmmm, lies 2 meV per atom below the crystal, which counts as a tie, and has nearly the same volume.", "No lower state came from starting with parallel or opposed spins."]}, "run_times": {"relaxation_and_ground_state": ["The learned potential PET-MAD, first guess at the structure, which DFT may not use (6 atoms): 14 s on 4 vCPUs (Intel Xeon).", "r²SCAN single point, 9 runs: from 14 s (6 atoms, 64 k-points, spin-polarised) to 49 s (12 atoms, 144 k-points, spin-polarised, light settings) on 4 vCPUs, summing to 3.5 min.", "r²SCAN single point, 3 runs (12 atoms, 144 k-points, spin-polarised, light settings): 9 to 32 s each on 16 vCPUs, summing to 59 s.", "r²SCAN relaxation (6 atoms, 320 k-points, 10 steps): 73 s on 4 vCPUs (Intel Xeon).", "r²SCAN relaxation (6 atoms, 720 k-points, 5 steps): 24 s on 16 vCPUs (Intel Xeon).", "r²SCAN single point with band energies (6 atoms, 336 k-points, bands at 296 k-points): 16 s on 16 vCPUs (Intel Xeon).", "Together these used 46 vCPU-minutes."]}}